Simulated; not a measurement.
{"formula": "SrCuCrTe3", "space_group": "P2_1/m", "property": "relaxed structure and formation energy", "method": {"name": "r²SCAN+rVV10", "program": "dft"}, "notes": ["A learned potential took the relaxation's first steps, and DFT finished it. No distortion of lower symmetry was looked for, except any that an order of spins or orbitals brings, so the crystal may be unstable against one.", "The values with spin–orbit coupling rest on a further run, with no atom moved and the spins started along c. All the others leave it out.", "The hull is built from a list of measured and predicted phases of these elements, in the same method. Most of those were relaxed by a learned potential and then loosely by DFT, which in a few left the potential's cell as it was.", "In our tests the cohesive energies of 22 transition metals missed by 0.4 eV per atom on average, and a compound carries its elements' errors in proportion.", "A label such as Te1 counts that element's sites, in the structure's order.", "Our list of phases has no other structure of this formula, so none was compared.", "Its gap is called direct or indirect in the zone of the magnetic cell, which is twice as large as the crystal's primitive cell and folds its bands.", "Its band edges weren't searched for again with spin–orbit coupling, so its gap with that may be too wide. Its two gaps alone don't show whether spin–orbit coupling has inverted the bands.", "r²SCAN+rVV10 can choose the wrong magnetic order, or give one to a crystal that really has none."], "caution": "Some of these results are doubtful; see the notes after them.", "values": {"formation_energy_eV_per_atom": -0.847, "energy_above_hull_meV_per_atom": 61, "cohesive_energy_eV_per_atom": 3.74, "band_gap_eV": 0.15, "gap_is_direct": true, "least_direct_gap_eV": 0.15, "density_g_per_cm3": 6.12, "volume_Å3_per_atom": 26.52, "magnetic_order": "antiferromagnetic", "kind_of_order_is_decided_in_this_method": true, "net_moment_μB_per_formula_unit": 0.0, "formation_energy_with_spin_orbit_eV_per_atom": -0.839, "band_gap_with_spin_orbit_eV": 0.08, "dimensions_of_bonding": 3, "is_polar": false, "nearest_neighbours_Å": {"Cu–Cu": 2.61, "Cu–Te": 2.63, "Cr–Te": 2.74, "Sr–Te": 3.31}, "neighbours": {"Sr": "7 Te at 3.31 to 3.57 Å and 1 Cu at 3.35 Å", "Cu": "2 Cu at 2.61 Å, 4 Te (1 at 2.63, 2 at 2.66 and 1 at 2.69 Å) and 1 Sr at 3.35 Å [CuTe₄, with angles of 99, 103, 109 and 121°]", "Cr": "6 Te at 2.74 to 2.79 Å [CrTe₆ octahedron, angles 83 to 97°]", "Te1": "1 Cu at 2.69 Å, 2 Cr at 2.79 Å and 3 Sr (2 at 3.32 and 1 at 3.57 Å)", "Te2": "3 Cr (1 at 2.74 and 2 at 2.78 Å) and 2 Sr at 3.35 Å", "Te3": "3 Cu (1 at 2.63 and 2 at 2.66 Å), 1 Cr at 2.77 Å and 2 Sr at 3.31 Å"}, "shortest_distances_of_other_pairs_Å": {"Cu–Cr": 3.62}, "lowest_mixture_of_other_formulas": [{"formula": "CuCr2Te4", "space_group": "Fd-3m", "share_of_atoms": 0.583, "formation_energy_eV_per_atom": -0.391, "structure_is_from": "the Materials Project"}, {"formula": "SrTe", "space_group": "Fm-3m", "share_of_atoms": 0.333, "formation_energy_eV_per_atom": -2.04, "structure_is_from": "the Materials Project"}, {"formula": "Cu", "share_of_atoms": 0.083}], "energy_above_that_mixture_meV_per_atom": 61}, "structure": {"cell": {"a": 8.383, "b": 4.172, "c": 9.373, "beta": 103.9}, "sites": [["Sr", "2e", 0.1892, 0.25, 0.2595], ["Cu", "2e", 0.0667, 0.25, 0.5746], ["Cr", "2e", 0.6668, 0.25, 0.1537], ["Te", "2e", 0.1199, 0.25, 0.869], ["Te", "2e", 0.5535, 0.25, 0.8537], ["Te", "2e", 0.748, 0.25, 0.4582]], "relaxed_in": "r²SCAN+rVV10", "before_relaxation": {"source": "a calculated one from the Open Quantum Materials Database", "space_group": "P2_1/m", "cell": {"a": 8.397, "b": 4.198, "c": 9.45, "beta": 104.1}, "sites": [["Sr", "2e", 0.1916, 0.25, 0.2608], ["Cu", "2e", 0.0681, 0.25, 0.5773], ["Cr", "2e", 0.669, 0.25, 0.1537], ["Te", "2e", 0.1197, 0.25, 0.8725], ["Te", "2e", 0.5505, 0.25, 0.8557], ["Te", "2e", 0.7444, 0.25, 0.4566]]}}, "notes_on_the_results": {"notes": ["Through its 7 Te, Sr shares faces with 2 Sr, edges with 2 Sr, 3 Cu and 4 Cr, and corners with 3 Cu and 6 Cr. Through its 4 Te, Cu shares edges with 3 Sr, 2 Cu and 2 Cr, and corners with 3 Sr, 2 Cu (Cu–Te–Cu 103°) and 1 Cr. Through its 6 Te, Cr shares edges with 4 Sr, 2 Cu and 4 Cr, and corners with 6 Sr and 1 Cu.", "The formation energy is relative to fcc Sr (ferromagnetic in r²SCAN+rVV10, unlike the real metal; the moments lower that metal by about 8 meV per Sr atom), fcc Cu, antiferromagnetic bcc Cr and trigonal Te.", "Calculated moments can open a gap as narrow as this crystal's in one that is really a metal, as r²SCAN's do in TaSe₂, though a real gap may also be wider."], "on_the_method": {"known_error": "On compounds with a large volume per atom in our tests, it missed measured formation enthalpies by 0.06 eV per atom and volumes by 1.7% on average. Its competing phases and elements may have used any of our builds. Put on one zero, their energies agreed within 0.13 meV per atom in nine of ten, but about one magnetic run in fifty ended in another state."}}, "run_times": {"relaxation_and_ground_state": ["The learned potential PET-OMat, first guess at the structure, which DFT may not use (12 atoms): 11 s on 4 vCPUs (Intel Xeon).", "r²SCAN+rVV10 single point (12 atoms, 36 k-points, spin-polarised): 29 s on 4 vCPUs (AMD EPYC).", "r²SCAN+rVV10 single point, 17 runs (spin-polarised): from 14 s (12 atoms, 160 k-points, light settings) to 68 s (48 atoms, 40 k-points, light settings) on 16 vCPUs (AMD EPYC), summing to 9.5 min.", "r²SCAN+rVV10 relaxation (12 atoms, 120 k-points, spin-polarised, 5 steps): 30 s on 16 vCPUs (AMD EPYC).", "r²SCAN+rVV10 single point with band energies, 3 runs (24 atoms, spin-polarised): from 23 s (18 k-points, bands at 14 k-points) to 2.5 min (144 k-points, bands at 85 k-points) on 16 vCPUs (AMD EPYC), summing to 4.3 min.", "r²SCAN+rVV10+SOC single point with band energies (24 atoms, 18 k-points, bands at 14 k-points): 85 s on 16 vCPUs (AMD EPYC).", "Together these used 4.2 vCPU-hours."]}}